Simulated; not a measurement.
{"formula": "BiScTe3", "space_group": "R3m", "property": "point defect", "of": {"defect": "F on Te's site", "site": ["Te", "3a", 0, 0, 0.8221]}, "method": {"name": "HSE06 supercell at one k-point, with the atoms held where r²SCAN+rVV10 left them after a search in PBEsol, and corrected for its size", "program": "VASP 6.6.1, with our DFT code for the band gap and the permittivities, our DFT code for the step to the valence-band top, and pydefect 0.10.1 for the correction", "known_error": "Twenty donors' levels were 0.13 eV from measured ones on average, but the eight deeper than 0.1 eV were 0.3 off and the worst 1.2. Any check of this hybrid's levels against measurement, here or in the notes, used r²SCAN's step from the supercell's highest filled level to the valence-band top. None was repeated with the hybrid's own step, which is used here. That step is calculated in our DFT code, and is taken to be the same in VASP."}, "notes": ["Charges from +1 to −1 were calculated, in a supercell of 50 atoms whose images lie 11.2 Å apart. There, at one mean-value k-point, away from Γ, VASP relaxed 14 defect structures with PBEsol, and then, with r²SCAN+rVV10, the best at each charge that the defect held. A relaxation stops, often at its first step in the second functional, once it is predicted to gain under 4 meV more in the first or 8 meV in the second, and that gain is counted. One that runs out of steps may have up to 50 meV left. The size correction (after Kumagai and Oba) uses a static permittivity of 17 to 43 by axis. Of three sites it is on the one that is lowest at a charge of +1, by 0.57 and 1.03 eV in PBEsol. Its other charges were started only there, and on another site its levels may differ.", "Only the nearest neighbours are listed, so longer bonds may be left out.", "The remaining notes are on the crystal's structure and ground state.", "Without spin–orbit coupling, the gap in r²SCAN+rVV10 of a compound of Pb, Bi or Po can be far wider than the real one, as it is in PbTe and Bi₂Te₃.", "With spin–orbit coupling a gap in r²SCAN+rVV10 is usually too narrow, so it needn't be nearer the real one than the gap without."], "values": {"host_band_gap_eV": 1.29, "stable_charges": [1, -1], "transition_levels": [{"charges": "+1/-1", "above_valence_band_eV": 0.89, "below_conduction_band_eV": 0.4}]}, "structure": {"cell": {"a": 4.248, "c": 30.965}, "sites": [["Bi", "3a", 0, 0, 0], ["Sc", "3a", 0, 0, 0.2038], ["Te", "3a", 0, 0, 0.3895], ["Te", "3a", 0, 0, 0.5946], ["Te", "3a", 0, 0, 0.8221]], "relaxed_in": "r²SCAN+rVV10", "starting_structure": "a calculated one, made by putting other elements into a structure from the Materials Project or the Crystallography Open Database and relaxing it with the learned potential PET-OMat"}, "ground_state": {"method": "r²SCAN+rVV10", "program": "our DFT code", "energy_above_hull_meV_per_atom": 23, "magnetic_order": "none"}, "notes_on_the_results": {"notes": ["VASP then ran HSE06 on three of the defect's structures and on the perfect cell, with the atoms held. Those are the states that were stable in r²SCAN or might become so, and the hybrid hasn't tested any other charge. The valence-band top is the perfect cell's highest level, moved by HSE06's own step from its k-point to the true top, and the gap of 1.3 eV is HSE06's by our DFT code. Spin–orbit coupling is left out, and may narrow that gap by up to about 1 eV. The step from the perfect cell's highest filled level to the valence-band top is 0.47 eV, by two HSE06 runs in our DFT code on r²SCAN+rVV10's structures: the perfect supercell at its one k-point, and the crystal's own cell on a k-mesh. Having only one k-point shifts that level, usually downwards through the exact exchange, and counting the step from it cancels that error.", "As the Fermi level rises through the gap, the defect's charge goes from +1 to −1. (+1/−1) lies 0.89 eV above the valence-band top and 0.40 eV below the conduction-band bottom. It takes more than one electron at once (negative U), and there the charge 0 lies 0.39 eV higher by a hydrogen-like estimate.", "Counting from the valence-band top, the study from r²SCAN+rVV10's energies, in the same gap, has (+1/−1) at 0.90 eV.", "At a charge of +1, it has 2 Sc at 2.09 Å, where Te had 3 Sc at 2.87 Å (of which 1 Sc is now 3.55 Å away), and lies 1.1 Å off the site. At a charge of −1, it has 2 Sc at 2.08 Å, where Te had 3 Sc at 2.87 Å (of which 1 Sc is now 3.69 Å away), and lies 1.1 Å off the site, and one Te atom has moved 0.9 Å towards the defect's site.", "At a charge of −1 the extra electrons spread widely from each of the search's usual starting structures that settled in PBEsol, whose conduction band lies too low. So four distorted starting structures were relaxed again at a k-point where that band lies 0.19 eV higher. The lowest structure that kept those electrons localised was relaxed in r²SCAN+rVV10 at the usual k-point, and kept them there too."]}, "run_times": {"this_property": ["Our DFT code, r²SCAN single point, 2 runs (5 atoms): 5 s (64 k-points) and 17 s (338 k-points) on 4 vCPUs (Intel Xeon).", "Our DFT code, r²SCAN single point with band energies, 5 runs (5 atoms): from 4 s (121 k-points, bands at 4 k-points) to 8 s (64 k-points, bands at 49 k-points) on 4 vCPUs, summing to 30 s.", "Our DFT code, HSE06 single point with band energies (5 atoms, 100 k-points, bands at 3 k-points): 93 s on 16 vCPUs (AMD EPYC).", "Our DFT code, r²SCAN DFPT Γ-point phonons, permittivity and Born charges with their ground state (5 atoms, 169 k-points, further k-points of its own for the field's response): 38 s on 16 vCPUs (AMD EPYC).", "pydefect, finite-size charge corrections, 15 runs: 2 to 3 s each on 4 vCPUs, summing to 35 s.", "Our DFT code, HSE06 single point of the perfect supercell for the step to the valence-band top (50 atoms, 1 k-point): 18 s on 16 vCPUs (Intel Xeon).", "Our DFT code, HSE06 single point with band edges for the step to the valence-band top (5 atoms, 147 k-points): 10 s on 16 vCPUs (Intel Xeon).", "Its runs, timed or not, include those on the perfect crystal, and the semilocal search for the defect's structures."]}}